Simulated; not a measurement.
{"kind": "the pinning of a ferroelectric domain wall by a point defect", "material": "Hf₀.₅Zr₀.₅O₂ (ordered, in planes that alternate along c)", "phase": "the polar orthorhombic phase (Pca2₁), with its long axis a, its polar and spacer layers of oxygen stacked along b, and its polar axis c. Its non-polar parent is taken as the cubic fluorite", "condition": "on its own relaxed lattice", "wall": "180° wall on (010), with the tetragonal pattern reversed and the polar layers in register, which is locally Pbca", "domains": "B is A under the operation (a,b,−c) about a cation's site of the cubic fluorite. The tetragonal pattern is the oxygen columns' alternating shift along a.", "route": "As the wall moves, the threefold oxygens pass through the cations' plane, into the next tetrahedron along c. A layer that is half switched shears towards the monoclinic phase, and isn't counted as a form of this wall.", "defect": "a vacancy of O, with a charge of +2", "site": "at (0.25, 0.25, 0.25) of the non-polar parent's cell. The oxygen's site has 4 cation neighbours in A and 4 in B", "method": "Plane-wave PAW DFT at 0 K, with no applied field and no zero-point energy, in our DFT code, whose builds are named with the runs below. The main method is r²SCAN+rVV10, on whose forces the structures were relaxed. The periodic cell has 168 sites and two walls, and is 35 Å long. Its vectors are held at the clean cell's, midway through a step. The defect repeats every 7.3 Å along the wall, one to 53 Å², and every energy is for that area. A uniform background balances its charge, with no correction. Its images make a charged sheet, whose field can attract a wall that is more polarisable than a domain. One wall was put at 4 places, 5.0 Å apart. At each, the defect began on its own site, wherever the switching had carried that, and its diffusion wasn't searched. Deep in a domain the defect lies 10.1 Å or more from either wall. Each time DFT relaxed it, the learned potential PET-MAD then relaxed 11 shaken copies, and DFT tried the lowest other forms that it found, and those from the wall's other places, if any. PET-MAD also relaxed up to 17 starts each time with one nearby oxygen moved by about 1 Å. DFT tried up to three low forms from those, and any like forms from the other places, short of a hop, which lowered none of the structures. A wall's stated distance leaves out any slide or lean of under a fifth of a step. At its lowest place, the host's moves and any empty site count from a clean cell whose wall lies only about there, which can shift them by 0.1 Å or more. A climbing elastic band joins each place to the next. It began on the clean wall's path, and on another too where PET-MAD found a lower one from other orders of the moving rows. The values in r²SCAN, PBEsol, LDA and HSE06 are single points on the main method's structures, stretched to each one's own lattice, which tend to agree better than separate relaxations would. Our DFT code's energies are on a shifted 2×2×1 k-mesh, at a cutoff of 540 eV (510 in HSE06). Its search for lower electronic states was on for each of those points, which were closed shells, without spin.", "numerical_checks": "For 55 cases in AlN, GaN and ZnO, a cell of 1.5 or 2 times the area, with longer columns, changed 54 bindings by 0.012 eV on average (7% of their mean size, and 0.15 eV at most, though some under 0.04 eV rose by half or more), and one by 0.22 eV, or 46% (GaN's N vacancy with a charge of +3, which took another form in the wider cell). But the barrier through the defect, less the clean wall's, fell in 46 of the 47 that have one, on average by about 100% of its mean size, and in nine enough to change its sign. For three defects in PbTiO₃, at 2.25 times the area, those two changes were 27% and 87%. For six at HfO₂'s Pbca wall, at twice the area, they were 7% and 104%, and for a charged vacancy the second changed sign. At another of HfO₂'s (010) walls three bindings fell by 8 to 38%, most for a charged vacancy that had held the wall partway through a step. So barriers, and such bindings, hold only for the cell that is named. Other walls of fluorites, and the niobates, hadn't been compared so. In 16 cases VASP's bindings on the same structures differed by 4% on average. Three times as many shaken copies changed none of 15 defects in AlN, HfO₂ and PbTiO₃ by over 1 meV, but shakes can miss a lower form altogether. Only fluorites can have had such starts, and the method says if they did. ", "series": ["The 180° wall on (010), with the tetragonal pattern reversed and the polar layers in register, which is locally Pbca, moving so that the threefold oxygens pass through the cations' plane, into the next tetrahedron along c, in Hf₀.₅Zr₀.₅O₂ (ordered, in planes that alternate along c), on its own relaxed lattice, with a defect at (0.25, 0.25, 0.25) of the non-polar parent's cell, in a supercell of 168 sites, changing the defect", "The 180° wall on (010), with the tetragonal pattern reversed and the polar layers in register, which is locally Pbca, moving so that the threefold oxygens pass through the cations' plane, into the next tetrahedron along c, in Hf₀.₅Zr₀.₅O₂ (ordered, in planes that alternate along c), with a vacancy of O, with a charge of +2, at (0.25, 0.25, 0.25) of the non-polar parent's cell, changing the biaxial strain", "The 180° wall on (010), with the tetragonal pattern reversed and the polar layers in register, which is locally Pbca, moving so that the threefold oxygens pass through the cations' plane, into the next tetrahedron along c, with a vacancy of O, with a charge of +2, at (0.25, 0.25, 0.25) of the non-polar parent's cell, in a supercell of 168 sites, changing the crystal"], "lab_check": "No measured wall energy, barrier or binding energy was found for HfO₂ or ZrO₂, so these values are unchecked. Of the first twelve 180° walls calculated in Hf₀.₅Zr₀.₅O₂, the main method's lowest is the one that is locally Pbca, which is the one that has been imaged (PMC8814215). That is a weak test, since earlier calculations agree. A preprint's line scans find more La at two of HfO₂'s walls than in the domains (arXiv:2603.15041), and our mark, set beforehand, was that La paired with a vacancy binds by over 0.05 eV at more than half of the walls. It does so at four of the six that were calculated, one of them by only 0.07 eV, and the other two give no binding, since the vacancy hops. That too is weak, as it tests only a sign, and our rule for telling a hop was settled after those runs.", "frame": "The wall lies in the xy plane, with the domain A above it and B below, and a step moves it upwards, so that B grows. From the non-polar parent, A's cations are shifted against its anions towards +x, and B's towards −x, and at a 90° wall both towards +z as well. A row is a line of atoms along x.", "meanings": "The binding energy is how far the lowest of the wall's places lies below the defect deep in the domain that it prefers. It's about zero or negative for a defect that repels the wall. It's counted from the named site, and another may be far lower even in a domain. The highest climb is the largest rise from any place to a later one as the wall passes, where steps beyond those calculated are taken to have the clean barrier.", "binding_energy_eV": {"r²SCAN+rVV10": -0.002, "r²SCAN": 0.0, "PBEsol": -0.001, "LDA": -0.002, "HSE06": 0.002}, "energy_deep_in_B_less_that_deep_in_A_eV": {"r²SCAN+rVV10": -0.07, "r²SCAN": -0.07, "PBEsol": -0.065, "LDA": -0.077, "HSE06": -0.047}, "clean_wall's_barrier_eV": {"r²SCAN+rVV10": 0.743, "r²SCAN": 0.774, "PBEsol": 0.729, "LDA": 0.766, "HSE06": 0.849}, "barrier_of_the_step_through_the_defect_upwards_and_downwards_eV": {"r²SCAN+rVV10": [1.226, 1.242], "r²SCAN": [1.267, 1.289], "PBEsol": [1.137, 1.179], "LDA": [1.149, 1.204], "HSE06": [1.341, 1.385]}, "highest_climb_to_pass_the_defect_upwards_and_downwards_eV": {"r²SCAN+rVV10": [1.241, 1.311], "r²SCAN": [1.284, 1.354], "PBEsol": [1.176, 1.241], "LDA": [1.195, 1.272], "HSE06": [1.403, 1.451]}, "agreement": "Every method puts the defect's binding energy to the wall within 0.02 of zero. The methods agree on the sign of the barrier of the step through the defect, as the mean of its two directions, less the clean wall's, and span 20% of the largest value. The methods agree on the sign of the highest climb to pass the defect, in the harder direction, less the clean wall's barrier, and span 16% of the largest value.", "as_the_wall_passes": {"states": ["defect deep in A", "wall 5.0 Å below the defect", "top of band 1", "wall 0.0 Å below the defect", "top of band 2", "wall 5.0 Å above the defect", "top of band 3", "wall 10.1 Å above the defect", "defect deep in B"], "energies_eV": {"r²SCAN+rVV10": [0.0, 0.064, 1.07, 0.015, 1.241, -0.001, 0.872, -0.068, -0.07], "r²SCAN": [0.0, 0.068, 1.112, 0.017, 1.284, -0.005, 0.908, -0.07, -0.07], "PBEsol": [0.0, 0.071, 1.031, 0.04, 1.176, -0.003, 0.861, -0.063, -0.065], "LDA": [0.0, 0.081, 1.062, 0.045, 1.195, -0.01, 0.892, -0.075, -0.077], "HSE06": [0.0, 0.081, 1.239, 0.062, 1.403, 0.018, 1.015, -0.049, -0.047]}}, "in_r²SCAN+rVV10": {"clean_wall_energy_mJ_per_m2": -31, "single_domain": {"lattice_Å": {"a": 5.251, "b": 5.039, "c": 5.063}, "change_of_polarisation_as_the_wall_passes_by_Berry_phases_µC_per_cm2": 134.4}, "deep_in_A": {"a vacancy of O": {"distances_of_the_nearest_counter_ions_from_the_empty_site_Å": [2.12, 2.36, 2.45, 2.6]}, "furthest_move_of_a_host_atom": "Hf, by 0.46 Å"}, "deep_in_B": {"a vacancy of O": {"distances_of_the_nearest_counter_ions_from_the_empty_site_Å": [2.12, 2.35, 2.46, 2.62]}, "furthest_move_of_a_host_atom": "Zr, by 0.46 Å"}, "at_the_lowest_of_the_wall's_places": {"a vacancy of O": {"distances_of_the_nearest_counter_ions_from_the_empty_site_Å": [2.12, 2.36, 2.46, 2.62]}, "furthest_move_of_a_host_atom": "Zr, by 0.47 Å"}}, "from_the_last_filled_level_to_the_first_empty_one_on_the_k-mesh_deep_in_A_deep_in_B_and_at_the_lowest_place_eV": {"about": "The charged sheet bends the bands across this cell, which can narrow these by 1 eV or more, and in a squat cell its images can widen them. So they're neither the crystal's gap nor a lone defect's level.", "r²SCAN+rVV10": [3.4, 3.41, 3.41], "HSE06": [4.39, 4.4, 4.4], "with_the_walls_and_no_defect": {"r²SCAN+rVV10": 4.6, "HSE06": 5.72}}, "structure_in_r²SCAN+rVV10": {"about": "The atoms within 3.9 Å of the defect at the lowest of the wall's places, in Å from it.", "atoms": ["O -2.074 -0.250 0.008", "Hf -1.156 1.398 1.098", "O 0.534 -0.528 -2.231", "Hf -1.203 -1.354 -1.508", "O 0.110 -2.407 -0.262", "Zr 1.477 -1.633 1.096", "O 2.475 -0.195 -0.087", "O 0.119 2.551 -0.407", "O 0.444 -0.618 2.482", "Zr 1.561 1.291 -1.660", "O 0.671 1.888 1.909", "O -2.056 0.373 -2.487", "O -1.985 0.460 2.663", "O -2.409 2.345 -0.314", "O -1.935 -2.200 2.054", "O 2.704 2.414 -0.349", "O -2.359 -2.837 -0.349", "O 0.393 1.991 -3.118"]}, "run_times": ["r²SCAN+rVV10 relaxation of the unit cell in our DFT code, with starts or steps proposed by the learned potential PET-MAD, and its Berry phases (12 atoms): 55 s on 8 vCPUs (AMD EPYC).", "r²SCAN+rVV10 relaxations and elastic bands of a clean wall in our DFT code, with starts or steps proposed by the learned potential PET-MAD (84 atoms): 2,424 s on 8 vCPUs (AMD EPYC).", "r²SCAN+rVV10 single points in our DFT code, with a search for lower electronic states (84 atoms): 437 s on 8 vCPUs (AMD EPYC).", "r²SCAN+rVV10 relaxations and elastic bands of the clean wall in the defect's cell, in our DFT code, with starts or steps proposed by the learned potential PET-MAD (168 atoms): 2,375 s on 16 vCPUs (AMD EPYC).", "r²SCAN+rVV10 relaxations of the defect with the wall at one place, in our DFT code, with starts or steps proposed by the learned potential PET-MAD, 6 runs (167 atoms): 262 to 421 s each on 16 vCPUs (AMD EPYC).", "r²SCAN+rVV10 relaxations in our DFT code, where the defect's forms at the wall's places differed, from each other's: 5 s on 16 vCPUs (AMD EPYC).", "a search by the learned potential PET-MAD for forms of the defect with one anion moved far, and r²SCAN+rVV10 relaxations in our DFT code of any low ones, 6 runs: 173 to 355 s each on 16 vCPUs (AMD EPYC, Intel Xeon).", "r²SCAN+rVV10 elastic bands of one step of the wall, in our DFT code, with starts or steps proposed by the learned potential PET-MAD, 3 runs (167 atoms): 1,022 to 1,470 s each on 16 vCPUs (AMD EPYC).", "r²SCAN+rVV10 single points in our DFT code, with a search for lower electronic states, 2 runs (167 to 168 atoms): 890 to 1,069 s each on 16 vCPUs (AMD EPYC).", "r²SCAN relaxation of the unit cell in our DFT code, with starts or steps proposed by the learned potential PET-MAD, and its Berry phases (12 atoms): 61 s on 8 vCPUs (AMD EPYC).", "r²SCAN single points in our DFT code, with a search for lower electronic states, 2 runs (167 to 168 atoms): 510 to 1,489 s each on 16 vCPUs (AMD EPYC).", "PBEsol relaxation of the unit cell in our DFT code, with starts or steps proposed by the learned potential PET-MAD, and its Berry phases (12 atoms): 62 s on 8 vCPUs (AMD EPYC).", "PBEsol single points in our DFT code, with a search for lower electronic states, 2 runs (167 to 168 atoms): 117 to 336 s each on 16 vCPUs (AMD EPYC).", "LDA relaxation of the unit cell in our DFT code, with starts or steps proposed by the learned potential PET-MAD, and its Berry phases (12 atoms): 55 s on 8 vCPUs (AMD EPYC).", "LDA single points in our DFT code, with a search for lower electronic states, 2 runs (167 to 168 atoms): 130 to 565 s each on 16 vCPUs (AMD EPYC, Intel Xeon).", "HSE06 relaxation of the unit cell in our DFT code, with starts or steps proposed by the learned potential PET-MAD (12 atoms): 60 s on 8 vCPUs (AMD EPYC).", "HSE06 single points in our DFT code, with a search for lower electronic states, 2 runs (167 to 168 atoms): 93 to 159 s each on one H200."]}